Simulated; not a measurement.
{"formula": "MgHgCd2Se4", "space_group": "I-42m", "property": "self-trapping of a carrier as a small polaron", "of": {"carrier": "electron"}, "method": {"name": "r²SCAN+rVV10 supercell at one k-point, searched from several distortions in PBEsol, with the carrier's self-interaction avoided by taking its energy from an orbital of the distorted, neutral cell and its forces from a run with a twentieth of it, and corrected for the cell's size", "program": "VASP 6.6.1, with our DFT code for the permittivities, and pydefect 0.10.1 for the correction", "known_error": "In 34 cases in oxides and halides, of which only three were free holes, it agreed with measurement on whether a carrier traps itself."}, "notes": ["A starting distortion around a single atom was calculated for Hg and Cd, and for no other element.", "The values leave out spin–orbit coupling.", "The remaining notes are on the crystal's structure and ground state.", "Without spin–orbit coupling, a narrow gap in r²SCAN+rVV10 of a compound of Sb, Te, Hg or Tl can be too wide as well as too narrow.", "With spin–orbit coupling a gap in r²SCAN+rVV10 is usually too narrow, so it needn't be nearer the real one than the gap without."], "structure": {"cell": {"a": 6.058, "c": 12.169}, "sites": [["Mg", "2a", 0, 0, 0], ["Hg", "2b", 0, 0, 0.5], ["Cd", "4d", 0, 0.5, 0.25], ["Se", "8i", 0.2423, 0.2423, 0.1232]], "relaxed_in": "r²SCAN+rVV10", "starting_structure": "a calculated one from the Alexandria database"}, "values": {"trapping_energy_eV": 0.0}, "ground_state": {"method": "r²SCAN+rVV10", "program": "our DFT code", "energy_above_hull_meV_per_atom": 18, "magnetic_order": "none"}, "notes_on_the_results": {"notes": ["The supercell has 48 atoms, and its images lie 11.3 Å apart. In that cell, at one k-point, VASP relaxed two starting distortions with PBEsol, in which none bound the electron, and then the likeliest of them with r²SCAN+rVV10. In r²SCAN+rVV10, at that k-point, the undistorted cell's lowest empty orbital is 59% on Se, 25% on Hg and 13% on Cd, counting only what lies within spheres about the atoms, which would miss much of it if it is s-like.", "No self-trapped electron was found. Held on a single Hg (one with 4 Se neighbours), it costs 1.14 eV more than a free electron at the conduction-band bottom, and is on the verge of spreading out. So the trapping energy is given as 0. A large polaron, wider than the cell, isn't ruled out."]}, "run_times": {"this_property": ["Our DFT code, r²SCAN single point, 2 runs (8 atoms): 10 s (75 k-points) and 16 s (200 k-points) on 4 vCPUs (Intel Xeon).", "Our DFT code, r²SCAN single point with band energies, 2 runs (8 atoms, 75 k-points): 11 s (bands at 3 k-points) and 28 s (bands at 49 k-points) on 4 vCPUs (Intel Xeon).", "Our DFT code, r²SCAN DFPT Γ-point phonons, permittivity and Born charges with their ground state (8 atoms, 5×5×5 k-mesh, 10×10×10 k-mesh for the field's response in a reduced basis): 21 min on 16 vCPUs (Intel Xeon).", "pydefect, finite-size charge corrections: 3 s on 4 vCPUs (AMD EPYC)."]}}